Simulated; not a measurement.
{"formula": "ScMgPd2Ga2", "space_group": "P-3m1", "property": "relaxed structure and formation energy", "method": {"name": "r²SCAN", "program": "dft", "known_error": "On alloys and other crystals with few anions or none in our tests, it missed measured formation enthalpies by 0.05 eV per atom and volumes by 1.5% on average. Its competing phases and elements may have used any of our builds. Put on one zero, their energies agreed within 0.13 meV per atom in nine of ten, but about one magnetic run in fifty ended in another state."}, "notes": ["A learned potential took the relaxation's first steps, and DFT finished it. No distortion of lower symmetry was looked for, except any that an order of spins or orbitals brings, so the crystal may be unstable against one.", "The hull is built from a list of measured and predicted phases of these elements, in the same method. Most of those were relaxed by a learned potential and then loosely by DFT, which in a few left the potential's cell as it was.", "In our tests the cohesive energies of 22 transition metals missed by 0.4 eV per atom on average, and a compound carries its elements' errors in proportion.", "The states at the Fermi level are averaged over about 0.1 eV.", "The formation energy is relative to hcp Sc (ferromagnetic in r²SCAN, unlike the real metal; the moments lower that metal by about 40 meV per Sc atom), hcp Mg, fcc Pd (ferromagnetic in r²SCAN, unlike the real metal; the moments lower that metal by about 10 meV per Pd atom) and α-Ga.", "Our list of phases has no other structure of this formula, so none was compared."], "values": {"formation_energy_eV_per_atom": -0.72, "energy_above_hull_meV_per_atom": 48, "cohesive_energy_eV_per_atom": 3.99, "band_gap_eV": 0.0, "states_at_fermi_level_per_eV_per_atom": 0.44, "unenhanced_sommerfeld_coefficient_mJ_per_K2_per_mol_of_atoms": 1.05, "density_g_per_cm3": 6.97, "volume_Å3_per_atom": 16.74, "magnetic_order": "none", "dimensions_of_bonding": 3, "is_polar": false, "nearest_neighbours_Å": {"Pd–Ga": 2.53, "Mg–Pd": 2.91, "Sc–Ga": 2.96}, "neighbours": {"Sc": "6 Ga at 2.96 Å, 6 Pd at 2.98 Å and 2 Mg at 3.03 Å", "Mg": "6 Pd at 2.91 Å, 6 Ga at 2.93 Å and 2 Sc at 3.03 Å", "Pd": "5 Ga (3 at 2.53, 1 at 2.92 and 1 at 3.13 Å), 3 Mg at 2.91 Å and 3 Sc at 2.98 Å", "Ga": "5 Pd (3 at 2.53, 1 at 2.92 and 1 at 3.13 Å), 3 Mg at 2.93 Å and 3 Sc at 2.96 Å"}, "shortest_distances_of_other_pairs_Å": {"Pd–Pd": 3.83, "Ga–Ga": 3.9}, "lowest_mixture_of_other_formulas": [{"formula": "Mg5Pd6Ga", "space_group": "Immm", "share_of_atoms": 0.4, "formation_energy_eV_per_atom": -0.721, "structure_is_from": "Alexandria"}, {"formula": "ScPdGa2", "space_group": "Cmcm", "share_of_atoms": 0.4, "formation_energy_eV_per_atom": -0.793, "structure_is_by_analogy": true}, {"formula": "Sc3PdGa5", "space_group": "P-62m", "share_of_atoms": 0.15, "formation_energy_eV_per_atom": -0.79, "structure_is_by_analogy": true}, {"formula": "ScPdGa", "space_group": "Pnma", "share_of_atoms": 0.05, "formation_energy_eV_per_atom": -0.892, "structure_is_from": "the Materials Project"}], "energy_above_that_mixture_meV_per_atom": 48}, "structure": {"cell": {"a": 4.376, "c": 6.055}, "sites": [["Sc", "1a", 0, 0, 0], ["Mg", "1b", 0, 0, 0.5], ["Pd", "2d", "1/3", "2/3", 0.2623], ["Ga", "2d", "1/3", "2/3", 0.7453]], "relaxed_in": "r²SCAN", "before_relaxation": {"source": "a calculated one from the Alexandria database", "space_group": "P-3m1", "cell": {"a": 4.41, "c": 6.101}, "sites": [["Sc", "1a", 0, 0, 0], ["Mg", "1b", 0, 0, 0.5], ["Pd", "2d", "1/3", "2/3", 0.261], ["Ga", "2d", "1/3", "2/3", 0.7501]]}}, "notes_on_the_results": {"notes": ["No lower state came from starting with parallel or opposed spins."]}, "run_times": {"relaxation_and_ground_state": ["The learned potential PET-MAD, first guess at the structure, which DFT may not use (6 atoms): 12 s on 4 vCPUs (AMD EPYC).", "r²SCAN single point, 7 runs: from 6 s (6 atoms, 384 k-points, light settings) to 19 s (12 atoms, 192 k-points, spin-polarised, light settings) on 4 vCPUs (AMD EPYC), summing to 87 s.", "r²SCAN single point, 2 runs (12 atoms, 192 k-points, spin-polarised, light settings): 10 to 11 s each on 16 vCPUs (AMD EPYC).", "r²SCAN relaxation (6 atoms, 450 k-points, 5 steps): 13 s on 4 vCPUs (AMD EPYC).", "r²SCAN single point with band energies (6 atoms, 486 k-points, bands at 231 k-points): 17 s on 4 vCPUs (AMD EPYC).", "Together these used 14 vCPU-minutes."]}}